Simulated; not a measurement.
{"title": "CF₃• breaking the Si–O back bond of (*O)₃SiF, from the O side, on α-cristobalite SiO₂(101) with 4.9 F per nm²", "sort": "a radical's attack on a back bond", "process": "chemical etching, by neutral molecules or atoms in a vacuum, with no ions, light or solvent", "equation": "(*O)₃SiF + CF₃(g) → (*O)₂SiF• + *OCF₃", "notation": "A star marks an atom that is bound to the rest of the solid, a dot a dangling bond, and (g) one molecule or atom in the gas.", "surface": "α-cristobalite SiO₂(101) with 4.9 F per nm².", "molecules": ["CF₃, trifluoromethyl radical"], "series": [{"series": "A radical breaks one of a surface atom's bonds (the surface: α-cristobalite SiO₂(101) with 4.9 F per nm²; the site: 1; the bond: to *O (a back bond); the atom's end groups: F; the atom's bonds to the solid: 3; the atom that the radical attacks: its neighbour)", "what_changes": "the etchant", "here": "CF₃"}, {"series": "A radical breaks one of a surface atom's bonds (the etchant: CF₃; the surface: α-cristobalite SiO₂(101) with 4.9 F per nm²; the site: 1; the bond: to *O (a back bond); the atom's end groups: F; the atom's bonds to the solid: 3)", "what_changes": "the atom that the radical attacks", "here": "its neighbour"}, {"series": "A radical breaks one of a surface atom's bonds (the etchant: CF₃; the atom's end groups: F; the atom's bonds to the solid: 3; the atom that the radical attacks: its neighbour; the kind of bond: one to the solid)", "what_changes": "the surface and its site", "here": "α-cristobalite SiO₂(101) with 4.9 F per nm²; site 1; (*O)₃SiF; bond to *O (a back bond)"}, {"series": "A radical breaks one of a surface atom's bonds (the etchant: CF₃; the surface: α-cristobalite SiO₂(101) with 4.9 F per nm²; the site: 1; the atom's end groups at first: F; the atom that the radical attacks: its neighbour; the kind of bond: one to the solid; the earlier steps' gas: HF)", "what_changes": "the number of earlier steps on that atom", "here": "0, (*O)₃SiF, bond to *O (a back bond)"}], "method": {"slab": "The slab was cut from the bulk crystal, with two sheets of tetrahedra. Its lowest layers are held at the bulk's places, and their cut bonds are capped with H. Its top was annealed with the learned potential PET-MAD-S 1.6, and r²SCAN+rVV10 then chose among several forms. For this record DFT relaxed all but the 40 held atoms of the slab's 104 (Si₃₂H₈O₅₆F₈), in a periodic cell of 12.86 by 12.86 Å at 99° (1.63 nm²) that is 22.5 Å high.", "dft": "Plane-wave PAW DFT in our DFT code, with a cutoff of 570 eV (around which the plane waves fade out), the Γ point alone, Gaussian smearing of 0.01 eV and a dipole correction. Each gas is one molecule in a box, at the same cutoff. Structures were converged on r²SCAN+rVV10's own forces, to 0.03 eV/Å unless a doubt says otherwise, by our optimiser, in which a learned potential only chooses the next point. Each energy is then a single point with a search for lower electronic states, magnetic ones included. The values in HSE06-D3(BJ), rev-vdW-DF2, RPBE and ωB97M-V are such single points on r²SCAN+rVV10's structures, and not those methods' own minima or saddles. RPBE has no dispersion term, so can put a state that dispersion binds, as it does a large adsorbed molecule, far too high. VASP 6.6.1 repeated r²SCAN+rVV10's single points, with its own PAW datasets and a cutoff of 600 eV.", "search": "Paths were searched with the potential PET-MAD (PET-MAD-S 1.6, learned from r²SCAN without spin), with D3(BJ) added. From 3 choices of reacting atoms it relaxed 136 poses with the bonds half made, tried to climb from 22 of them to saddles, and drove the bonds from 10 other starts, and found 15 paths, repeats included. 3 of the lowest paths were then tried in DFT. The record gives one that runs downhill from the gas if there is one, and otherwise the lowest, preferring those without side reactions. Each saddle has a negative curvature in DFT, and was followed down on both sides. A lower path, or another reaction altogether, may exist. Any barrier between the gas and the path's start wasn't searched for in DFT. Beside those counts, a second search from 30 new starts, with another learned potential, offered DFT two further paths. The path that is given came from it. Paths that begin after some other reaction were refused. The lowest product was also sought by a second search, from new starts. Products with no other broken bond were also sought from every side of the bond. In a further try DFT led the etchant to the bond along 5 open lines, which PET-MAD had helped to choose. On a line, one of the etchant's atoms was held near points 0.2 Å apart while the rest relaxed roughly, and was then let go. Saddles were sought freely from the humps of any line that ended as asked. Of 5 starts, none gave the step's new bonds with no other change, and none took the etchant to another atom or bond.", "clusters": "A value “on a cluster” is the slab's in ωB97M-V, plus the named method's less ωB97M-V's on CH5F4O3Si2, which is cut from each structure around the reacting atoms, with H on its 5 cut bonds. A gas is its own cluster. Those runs are our DFT code's, all-electron and scalar-relativistic, with the functionals in x2c-TZVPPall with added diffuse functions, and with no counterpoise correction. CCSD(T) is on restricted Hartree–Fock orbitals, with a frozen core and frozen natural orbitals, in x2c-TZVPPall, and MP2 adds the step to x2c-QZVPPall with diffuse functions, without extrapolating. Whatever the cluster leaves out, such as most of a molecule's binding by dispersion, stays the hybrid's. As a test of the cut, the change from r²SCAN+rVV10 to ωB97M-V in the barrier differs by 0.03 eV between cluster and slab, or 1% of that value. The lowest product has a cluster of its own, around its reacting atoms and any other changed bonds, which is cut from the surface before the step too. No test of that cut is given.", "zero_point_terms": "They are harmonic, from the vibrations of 10 atoms at and around the reacting bonds, with all the others held.", "warnings": "The optimiser's points go through the program's interface for dynamics, which can warn of a trajectory's energy whenever the search jumps to an unrelated structure. A real change of electronic state at a given structure shows against its single point, and is then listed as a doubt."}, "known_errors": ["For five abstractions of H from silanes and germane by H or Br atoms in the gas, whose measured activation energies are 0.03 to 0.22 eV, r²SCAN+rVV10 and HSE06-D3(BJ) gave no barrier, and CCSD(T) on r²SCAN+rVV10's paths was 67% too low, so all missed our mark. The highest step of one atom's removal didn't predict the measured activation energies of eight whole etches of Si and SiO₂, and missed our mark. Three of those, all by halogens or their atoms, had a stage for which no path to a stable product was found, and the other five were off by 0.8 eV on average (about 80%).", "In a random 44 steps with a whole barrier, a harder search from another seed moved that by a mean 0.04 eV (3%), and lowered no highest saddle by over 0.05 eV, but in two it found only a barrier 0.3 or 0.5 eV (5 or 48%) higher. Of eight with a partial or stray path, it lowered one by 1.05 eV (75% of those barriers' mean). Of 11 with no barrier, it gave a saddle in one. ", "Energies are electronic ones, extrapolated to no smearing, with no zero-point, thermal or entropy terms and no spin–orbit coupling. They hold for this slab and coverage, and the slab's size wasn't varied for this case.", "A radical's barrier depends on the side from which it comes, and even a harder search can miss the best side. "], "doubts": ["Semilocal DFT spreads an unpaired electron too widely, which usually lowers a radical's barriers, and can remove them.", "Some of these results are doubtful; see the notes after them."], "reacting_bonds": {"mechanism_searched": "The radical binds to O, and the bond parts. An attack on the bond's other atom is another step.", "site_and_mechanism": "directly", "bonds_to_form": ["O78–C105"], "bonds_to_break": ["Si81–O78"]}, "outcome": "One saddle was found on the path.", "values": [{"quantity": "barrier, with further reactions", "definition": "The energy of the saddle less that of the path's start. It isn't that of the equation as written, since other bonds have changed too (in the saddle, Si81–F106 formed, and C105–F106 parted or parting).", "eV": {"r²SCAN+rVV10": 3.18, "CCSD(T) on a cluster": 3.56, "HSE06-D3(BJ)": 3.53, "rev-vdW-DF2": 3.01, "RPBE": 3.46, "ωB97M-V": 3.33, "r²SCAN+rVV10 in VASP": 3.19}, "agreement": "The slab's 4 methods with dispersion span 0.52 eV, or 16% of r²SCAN+rVV10's value.", "zero_point_term_to_add_eV": {"r²SCAN+rVV10": -0.04}}, {"quantity": "saddle's energy from the gas, with further reactions", "definition": "The energy of the saddle less that of the reactants apart. It's negative where the saddle lies below the gas's level. It isn't that of the equation as written, since other bonds have changed too (in the saddle, Si81–F106 formed, and C105–F106 parted or parting).", "eV": {"r²SCAN+rVV10": 2.95, "CCSD(T) on a cluster": 3.37, "HSE06-D3(BJ)": 3.38, "rev-vdW-DF2": 2.86, "RPBE": 3.63, "ωB97M-V": 3.13, "r²SCAN+rVV10 in VASP": 2.96}, "agreement": "The slab's 4 methods with dispersion agree on the sign, and span 0.52 eV, or 18% of r²SCAN+rVV10's value. RPBE, without dispersion, has the same sign as r²SCAN+rVV10.", "zero_point_term_to_add_eV": {"r²SCAN+rVV10": -0.03}}, {"quantity": "reverse barrier, with further reactions", "definition": "The energy of the saddle less that of the path's end. It isn't that of the equation as written, since other bonds have changed too (in the saddle, Si81–F106 formed, and C105–F106 parted or parting; in the path's end, Si81–F106 formed, and C105–F106 parted).", "eV": {"r²SCAN+rVV10": 2.42, "CCSD(T) on a cluster": 2.75, "HSE06-D3(BJ)": 2.58, "rev-vdW-DF2": 2.12, "RPBE": 2.02, "ωB97M-V": 2.53, "r²SCAN+rVV10 in VASP": 2.42}, "agreement": "The slab's 4 methods with dispersion span 0.46 eV, or 19% of r²SCAN+rVV10's value.", "zero_point_term_to_add_eV": {"r²SCAN+rVV10": -0.07}}, {"quantity": "largest rise, with further reactions", "definition": "Each method's own largest rise from one state to a later one, between the reactants and the products, among the states that it calculated. In r²SCAN+rVV10 it's from the path's start to the saddle. It isn't that of the equation as written, since other bonds have changed too (in the saddle, Si81–F106 formed, and C105–F106 parted or parting).", "eV": {"r²SCAN+rVV10": 3.18, "CCSD(T) on a cluster": 3.56, "HSE06-D3(BJ)": 3.53, "rev-vdW-DF2": 3.01, "RPBE": 3.63, "ωB97M-V": 3.33, "r²SCAN+rVV10 in VASP": 3.19}, "agreement": "The slab's 4 methods with dispersion span 0.52 eV, or 16% of r²SCAN+rVV10's value.", "zero_point_term_to_add_eV": {"r²SCAN+rVV10": -0.04}}, {"quantity": "adsorption energy", "definition": "The energy of the path's start less that of the reactants apart. It's negative where the gas binds, before it reacts. Only places near the reacting sites were searched.", "eV": {"r²SCAN+rVV10": -0.23, "CCSD(T) on a cluster": -0.2, "HSE06-D3(BJ)": -0.15, "rev-vdW-DF2": -0.15, "RPBE": 0.17, "ωB97M-V": -0.2, "r²SCAN+rVV10 in VASP": -0.23}, "agreement": "The slab's 4 methods with dispersion agree on the sign, and span 0.08 eV, or 35% of r²SCAN+rVV10's value. RPBE, without dispersion, has the opposite sign to r²SCAN+rVV10.", "zero_point_term_to_add_eV": {"r²SCAN+rVV10": 0.01}}, {"quantity": "reaction energy, with further reactions", "definition": "The energy of the path's end less that of the reactants apart. It's negative where the step releases energy. The product is the minimum in which this path ends, and may not be the lowest. It isn't that of the equation as written, since other bonds have changed too (in the path's end, Si81–F106 formed, and C105–F106 parted).", "eV": {"r²SCAN+rVV10": 0.53, "CCSD(T) on a cluster": 0.62, "HSE06-D3(BJ)": 0.81, "rev-vdW-DF2": 0.74, "RPBE": 1.61, "ωB97M-V": 0.59, "r²SCAN+rVV10 in VASP": 0.54}, "agreement": "The slab's 4 methods with dispersion agree on the sign, and span 0.28 eV, or 53% of r²SCAN+rVV10's value. RPBE, without dispersion, has the same sign as r²SCAN+rVV10.", "zero_point_term_to_add_eV": {"r²SCAN+rVV10": 0.04}}, {"quantity": "reaction energy to the lowest product found", "definition": "The same equation's energy, to the lowest product of a separate search over sites and conformers, which a learned potential proposed and DFT relaxed. No path to that product was calculated. This case's series take this value. Its route or site: directly. In it Si81 is bonded to F101, O78 and O57; O85 is bonded to C105 and Si61; C105 is bonded to F106, F107, F108 and O85.", "eV": {"r²SCAN+rVV10": 1.54, "CCSD(T) on a cluster": 1.67, "HSE06-D3(BJ)": 1.65, "rev-vdW-DF2": 1.51, "RPBE": 2.22, "ωB97M-V": 1.58, "r²SCAN+rVV10 in VASP": 1.52}, "agreement": "The slab's 4 methods with dispersion agree on the sign, and span 0.14 eV, or 9% of r²SCAN+rVV10's value. RPBE, without dispersion, has the same sign as r²SCAN+rVV10."}], "notes": ["No rate is given, since the barrier or the vibrations that were calculated don't support one."], "states": {"about": "All of these are r²SCAN+rVV10's, unless a key names another method. An atom's number is its place in the cell, and a bonded neighbour is any atom within about 1.3 times the sum of the covalent radii, which at a saddle can be a mere contact. Energies count from the surface before the step, with any arriving gas far away. An imaginary wavenumber is from DFT's curvature along a direction that the optimiser's model gave, so its size is a lower limit. Stiff vibrations are the harmonic ones above 1300 cm⁻¹, of the atoms around the reacting bonds alone. Atoms' moments are Hirshfeld's. A slab's gap and edges are those of the whole thin slab at its k-points, surface states and underside included, so they aren't the material's own. Where a molecule has no bound empty level, its LUMO is a state of its box. The dipole is the whole cell's, and is positive where its positive end is on top.", "in_order": [{"state": "the surface before the step", "is": "a minimum", "lengths_Å": {"Si81–O78": 1.61}, "bonded_neighbours_Å": {"O78": "Si81 1.61, Si54 1.61", "Si81": "F101 1.57, O85 1.61, O78 1.61, O57 1.62"}, "bader_charges_e": {"O78": -1.68, "Si81": 3.37}, "gap_eV": {"r²SCAN+rVV10": 7.07, "HSE06-D3(BJ)": 8.23}, "band_edges_from_the_vacuum_eV": {"r²SCAN+rVV10": {"highest_filled": -9.39, "lowest_empty": -2.32}, "HSE06-D3(BJ)": {"highest_filled": -10.29, "lowest_empty": -2.06}}, "dipole_e_Å": -1.07, "angles_deg": {"Si81–O78–Si54": 140}}, {"state": "the arriving gas", "is": "a molecule of CF₃", "bonded_neighbours_Å": {"C105": "F107 1.32, F108 1.32, F106 1.32"}, "bader_charges_e": {"C105": 1.99}, "moments_muB": {"molecule": 1.0, "C105": 0.66, "F106": 0.11, "F107": 0.11, "F108": 0.11}, "homo_lumo_gap_eV": {"r²SCAN+rVV10": 3.85, "HSE06-D3(BJ)": 4.78}}, {"state": "the path's start", "is": "a minimum", "energy_eV": -0.23, "lengths_Å": {"O78–C105": 4.01, "Si81–O78": 1.61}, "bonded_neighbours_Å": {"O78": "Si81 1.61, Si54 1.61", "Si81": "F101 1.57, O85 1.61, O78 1.61, O57 1.62", "C105": "F108 1.31, F107 1.32, F106 1.33"}, "bader_charges_e": {"O78": -1.68, "Si81": 3.37, "C105": 2.0, "sum over the atoms from the gas": 0.0}, "moments_muB": {"cell": 1.0, "C105": 0.64, "F106": 0.11, "F107": 0.11, "F108": 0.11}, "gap_eV": {"r²SCAN+rVV10": 3.83, "HSE06-D3(BJ)": 4.81}, "dipole_e_Å": -1.04}, {"state": "the saddle", "is": "a saddle", "energy_eV": 2.95, "lengths_Å": {"O78–C105": 2.02, "Si81–O78": 1.75}, "angles_deg": {"Si81–O78–C105": 93}, "imaginary_wavenumber_per_cm": 170, "stiff_vibrations_per_cm": [1373], "bonded_neighbours_Å": {"O78": "Si54 1.68, Si81 1.75", "Si81": "F101 1.61, F106 1.75, O85 1.64, O57 1.70, O78 1.75", "C105": "F107 1.26, F108 1.27"}, "bader_charges_e": {"O78": -1.5, "Si81": 3.38, "C105": 1.85, "sum over the atoms from the gas": -0.18}, "moments_muB": {"cell": 1.0, "C105": 0.52, "F106": 0.19, "O78": 0.11}, "gap_eV": {"r²SCAN+rVV10": 2.66, "HSE06-D3(BJ)": 3.78}, "dipole_e_Å": -0.73, "other_bonds_since_the_reactants": "Si81–F106 formed, and C105–F106 parted"}, {"state": "the path's end", "is": "a minimum", "energy_eV": 0.53, "lengths_Å": {"O78–C105": 1.34, "Si81–O78": 3.35}, "bonded_neighbours_Å": {"O78": "C105 1.34, Si54 1.65", "Si81": "F106 1.57, F101 1.57, O85 1.60, O57 1.62", "C105": "F107 1.33, F108 1.34, O78 1.34"}, "bader_charges_e": {"O78": -1.43, "Si81": 3.38, "C105": 1.91, "sum over the atoms from the gas": -0.28}, "moments_muB": {"cell": 1.0, "C105": 0.57, "O78": 0.11}, "gap_eV": {"r²SCAN+rVV10": 3.4, "HSE06-D3(BJ)": 4.36}, "dipole_e_Å": -1.13, "other_bonds_since_the_reactants": "Si81–F106 formed, and C105–F106 parted"}]}, "structures": {"about": "Positions in Å of the reacting groups and the atoms that hold them, with the vacuum along +z. The minima and saddles are r²SCAN+rVV10's. The slab is periodic in its plane, so two bonded atoms may be printed a cell apart.", "the path's start": "Si54 4.71 0.36 11.32; O57 7.38 -1.67 11.75; O78 5.93 0.41 12.38; Si81 7.23 -0.45 12.80; O85 8.55 0.47 12.82; F101 7.02 -1.02 14.24; C105 6.30 2.94 15.47; F106 7.14 2.34 14.63; F107 6.35 4.25 15.33; F108 6.55 2.58 16.71", "the saddle": "Si54 4.78 0.35 11.42; O57 7.43 -1.43 11.59; O78 5.93 0.30 12.64; Si81 7.39 -0.56 13.06; O85 8.78 0.27 12.78; F101 7.12 -1.91 13.90; C105 5.47 0.67 14.57; F106 7.41 0.24 14.60; F107 5.63 1.92 14.72; F108 4.35 0.26 14.99", "the path's end": "Si54 4.89 0.42 11.38; O57 7.94 -2.02 12.34; O78 6.26 0.90 12.16; Si81 8.55 -1.12 13.55; O85 8.98 0.28 12.91; F101 9.82 -1.71 14.26; C105 6.44 0.91 13.48; F106 7.49 -1.07 14.71; F107 7.07 2.00 13.93; F108 5.31 0.72 14.19"}, "notes_on_the_results": {"doubts": ["By the path's end, Si81–F106 formed, and C105–F106 parted too. The equation doesn't show that, and the energies include it."]}, "run_times": ["search for the step's paths with the learned potential PET-MAD and D3(BJ) (108 atoms): 1,570 s on 16 vCPUs (Intel Xeon).", "starts for a second search with the learned potential PET-MAD and D3(BJ) (108 atoms): 197 s on 8 vCPUs (Intel Xeon).", "searches for saddles and their ends with a learned potential, and not DFT (108 atoms): 197 s on one shared H100.", "single points on a second search's paths with the learned potential PET-MAD and D3(BJ) (108 atoms): 71 s on 4 vCPUs (Intel Xeon).", "r²SCAN+rVV10 relaxation in our DFT code, with the learned potential PET-MAD choosing the steps, 11 runs (104 to 108 atoms): 41 to 1,028 s each on 16 vCPUs (AMD EPYC, Intel Xeon, Intel Xeon 6975P-C).", "r²SCAN+rVV10 single point in our DFT code, with a search for lower electronic states, 14 runs (104 to 108 atoms): 35 to 1,052 s each on 16 vCPUs (AMD EPYC, AMD EPYC 9755, Intel Xeon, Intel Xeon 6975P-C).", "r²SCAN+rVV10 relaxation of a molecule in our DFT code, with the learned potential PET-MAD choosing the steps, 2 runs (4 atoms): 43 to 47 s each on 8 vCPUs (AMD EPYC).", "r²SCAN+rVV10 single point of a molecule in our DFT code, with a search for lower electronic states (4 atoms): 18 s on 8 vCPUs (AMD EPYC).", "r²SCAN+rVV10 search for saddles and their ends in our DFT code, with the learned potential PET-MAD choosing the steps (108 atoms): 2,853 s on 16 vCPUs (AMD EPYC).", "search for the lowest product with the learned potential PET-MAD and D3(BJ) (108 atoms): 418 s on 16 vCPUs (AMD EPYC).", "first guesses at the step's saddles with the learned potential PET-MAD and D3(BJ) (108 atoms): 313 s on 16 vCPUs (AMD EPYC).", "relaxations with a learned potential, and not DFT (108 atoms): 69 s on one shared H100.", "checks of the proposed structures with the learned potential PET-MAD and D3(BJ) (108 atoms): 19 s on 8 vCPUs (Intel Xeon).", "rev-vdW-DF2 single point in our DFT code, with a search for lower electronic states, 2 runs (104 to 108 atoms): 34 to 81 s each on 16 vCPUs (AMD EPYC).", "RPBE single point in our DFT code, with a search for lower electronic states, 2 runs (104 to 108 atoms): 18 to 88 s each on 16 vCPUs (AMD EPYC, Intel Xeon).", "HSE06-D3(BJ) single point in our DFT code, with a search for lower electronic states (108 atoms): 578 s on 16 vCPUs (Intel Xeon).", "ωB97M-V single point in our DFT code, with a search for lower electronic states (108 atoms): 970 s on 16 vCPUs (Intel Xeon).", "rev-vdW-DF2 single point of a molecule in our DFT code, with a search for lower electronic states (4 atoms): 17 s on 8 vCPUs (AMD EPYC).", "RPBE single point of a molecule in our DFT code, with a search for lower electronic states (4 atoms): 12 s on 8 vCPUs (AMD EPYC).", "HSE06-D3(BJ) single point of a molecule in our DFT code, with a search for lower electronic states (4 atoms): 16 s on 8 vCPUs (AMD EPYC).", "ωB97M-V single point of a molecule in our DFT code, with a search for lower electronic states (4 atoms): 76 s on 8 vCPUs (Intel Xeon).", "HSE06-D3(BJ) single point in our DFT code, with a search for lower electronic states (104 atoms): 19 s on one H200.", "ωB97M-V single point in our DFT code, with a search for lower electronic states (104 atoms): 30 s on one H200.", "rev-vdW-DF2 single points on 3 structures in our DFT code, with a search for lower electronic states (108 atoms): 391 s on 16 vCPUs (AMD EPYC 9755).", "RPBE single points on 3 structures in our DFT code, with a search for lower electronic states (108 atoms): 491 s on 16 vCPUs (Intel Xeon).", "HSE06-D3(BJ) single points on 3 structures in our DFT code, with a search for lower electronic states (108 atoms): 649 s on 16 vCPUs (AMD EPYC).", "ωB97M-V single points on 3 structures in our DFT code, with a search for lower electronic states (108 atoms): 6,197 s on 16 vCPUs (Intel Xeon).", "r²SCAN+rVV10 force constants by finite differences in our DFT code, 4 runs (104 to 108 atoms): 452 to 2,722 s each on 16 vCPUs (AMD EPYC, Intel Xeon).", "r²SCAN+rVV10 force constants by finite differences in our DFT code (4 atoms): 129 s on 8 vCPUs (AMD EPYC).", "search for open lines to the bond with the learned potential PET-MAD and D3(BJ) (108 atoms): 660 s on 16 vCPUs (Intel Xeon).", "r²SCAN+rVV10 search for a direct attack in our DFT code, with the learned potential PET-MAD choosing the steps, 5 runs (108 atoms): 730 to 1,917 s each on 16 vCPUs (AMD EPYC, Intel Xeon).", "search for an intact product with the learned potential PET-MAD and D3(BJ) (108 atoms): 707 s on 16 vCPUs (AMD EPYC).", "single points of a molecule or a capped cluster in HSE06-D3(BJ), ωB97M-V, r²SCAN+rVV10, in a triple-zeta basis, in our DFT code, 7 runs (4 to 15 atoms): 4 to 58 s each on 8 vCPUs (AMD EPYC, AMD EPYC 9755, Intel Xeon).", "CCSD(T) of a molecule or a capped cluster in a triple-zeta basis, with MP2 in a quadruple-zeta one, in our DFT code, 2 runs (11 atoms): 16 to 25 s each on 16 vCPUs (AMD EPYC, AMD EPYC 9755).", "CCSD(T) of a molecule or a capped cluster in a triple-zeta basis, with MP2 in a quadruple-zeta one, in our DFT code (4 atoms): 14 s on 8 vCPUs (AMD EPYC).", "CCSD(T) of a molecule or a capped cluster in a triple-zeta basis, with MP2 in a quadruple-zeta one, in our DFT code, 4 runs (15 atoms): 91 to 198 s each on 32 vCPUs (AMD EPYC 9755)."]}